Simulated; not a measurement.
{"formula": "GdFeO3", "space_group": "Pnma", "property": "how the gap and the moments change with volume and pressure", "method": {"name": "a calculation under pressure, starting from the crystal as relaxed in r²SCAN+rVV10", "program": "our DFT code", "run_in": "r²SCAN+rVV10", "as_run": ["Our DFT code calculated the response to pressure, in r²SCAN+rVV10."], "in_general": "The crystal is held at 2% less and more volume, or 1% if its gap is narrow, with its shape and atoms relaxed, in the ground state's own method and magnetic order. The gap is that method's own, and not a hybrid's. No slope counts where the two sides differ widely, as when another band edge or spin state takes over. Our DFT code or VASP gives each cell's forces, stress, moments and levels. Our DFT code relaxes the atoms, and our own scripts do so for VASP, whose stress they correct for its cutoff. They also choose the cells and take differences."}, "notes": ["These calculations were built for searches that have targets. A number that is said to meet or count for no target, or not to be judged, is one that we don't rely on."], "caution": "Some of these results are doubtful; see the notes after them.", "values": {"gap's_slope_with_the_logarithm_of_the_volume_in_eV": null, "gap's_slope_with_pressure_in_meV_per_GPa": null, "least_direct_gap's_slope_with_the_logarithm_of_the_volume_in_eV": null, "growth_of_the_moments_for_1%_more_volume_in_%": 0.08, "bulk_modulus_under_hydrostatic_pressure_in_GPa": 196}, "structure": {"cell": {"a": 5.602, "b": 7.632, "c": 5.316}, "sites": [["Gd", "4c", 0.0652, 0.25, 0.4831], ["Fe", "4a", 0, 0, 0], ["O", "4c", 0.4672, 0.25, 0.6022], ["O", "8d", 0.1984, 0.5529, 0.6962]], "relaxed_in": "r²SCAN+rVV10", "starting_structure": "a measured one from the Crystallography Open Database"}, "notes_on_the_results": {"notes": ["Our DFT code calculated the response to pressure, in r²SCAN+rVV10.", "Under pressure: with 2% less and more volume (steps of 0.02 in ln V), and the shape and atoms relaxed, in the same magnetic order, the pressure changes by +4.08 and −3.74 GPa, which is a bulk modulus of 196 GPa. Each 1% of volume changes a by 0.31%, b by 0.36% and c by 0.33%.", "The r²SCAN+rVV10 gap changes by −42 meV when squeezed and by +32 meV when stretched. Those make no single slope. The squeezed side alone gives a dE/d ln V of 2.12 eV and the stretched side 1.62, and neither counts for a target.", "The least direct gap changes by −42 meV when squeezed and by +32 meV when stretched. Those make no single slope. The squeezed side alone gives a dE/d ln V of 2.12 eV and the stretched side 1.62, and neither counts for a target.", "The integral of the spin density's size, which is 2.26 μB per atom, changes by −0.17% when squeezed and by +0.16% when stretched, so d ln m/d ln V is 0.08."]}, "run_times": {"this_calculation": ["Our DFT code, r²SCAN+rVV10 relaxation in a fixed cell, 6 runs (20 atoms, 180 k-points, spin-polarised): from 2.9 min (4 steps) to 6.2 min (3 steps) on 16 vCPUs, summing to 26 min.", "Our DFT code, r²SCAN+rVV10 single point with band energies, 3 runs (20 atoms, 180 k-points, spin-polarised): from 79 s (bands at 76 k-points) to 98 s (bands at 80 k-points) on 16 vCPUs (AMD EPYC), summing to 4.5 min.", "Together these used 8.1 vCPU-hours."]}}